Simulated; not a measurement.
{"formula": "Li7TaO6", "space_group": "R3", "property": "point defect", "of": {"defect": "Ta on Li's site", "site": ["Li", "3a", 0, 0, 0]}, "method": {"name": "DD-RSH-CAM supercell at one k-point, with the atoms held where r²SCAN left them after a search in PBEsol, and corrected for its size", "program": "VASP 6.6.1, with our DFT code for the band gap and the permittivities, and pydefect 0.10.1 for the correction", "known_error": "This sort of defect wasn't checked systematically, but donors' levels deeper than 0.1 eV were 0.4 eV from measured ones on average, and anion vacancies' 0.2 eV."}, "notes": ["Only the nearest neighbours are listed, so longer bonds may be left out.", "The remaining notes are on the crystal's structure and ground state.", "In a wide-gap oxide of Ti, V, Nb, Ta, Mo or W, the gap in r²SCAN is typically 0 to 15% below the measured edge of absorption, by our tests."], "caution": "Some of these results are doubtful; see the notes after them.", "values": {"host_band_gap_eV": 8.18, "stable_charges": null, "transition_levels": [{"charges": "+4/+3", "above_valence_band_eV": 4.4, "below_conduction_band_eV": 3.78}, {"charges": "+3/+2", "above_valence_band_eV": 5.24, "below_conduction_band_eV": 2.94}, {"charges": "+2/+1", "above_valence_band_eV": 5.45, "below_conduction_band_eV": 2.73}, {"charges": "+1/-1", "above_valence_band_eV": null, "below_conduction_band_eV": null}, {"charges": "-1/-2", "above_valence_band_eV": 7.42, "below_conduction_band_eV": 0.76}]}, "structure": {"cell": {"a": 5.516, "c": 14.574}, "sites": [["Li", "3a", 0, 0, 0], ["Li", "9b", 0.0059, 0.3893, 0.4619], ["Li", "9b", 0.0163, 0.7291, 0.564], ["Ta", "3a", 0, 0, 0.3475], ["O", "9b", 0.0487, 0.6766, 0.0949], ["O", "9b", 0.0555, 0.3539, 0.932]], "relaxed_in": "r²SCAN", "starting_structure": "a calculated one from the Materials Project"}, "ground_state": {"method": "r²SCAN", "program": "our DFT code", "energy_above_hull_meV_per_atom": 35, "magnetic_order": "none"}, "notes_on_the_results": {"notes": ["Charges from +4 to −2 were calculated, in a supercell of 84 atoms whose images lie 9.7 Å apart. There, at one mean-value k-point, away from Γ, VASP relaxed 27 defect structures with PBEsol, and then, with r²SCAN, the best at each charge that the defect held. A relaxation stops, often at its first step in the second functional, once it is predicted to gain under 4 meV more in the first or 8 meV in the second, and that gain is counted. One that runs out of steps may have up to 50 meV left. The size correction (after Kumagai and Oba) uses a static permittivity of 11.4 to 14.2 by axis. Of two sites it is on the one that is lowest at a charge of +4, by 0.69 eV in PBEsol. Its other charges were started only there, and on another site its levels may differ.", "VASP then ran DD-RSH-CAM on seven of the defect's structures and on the perfect cell, with the atoms held. Those are the states that were stable in r²SCAN or might become so, and the hybrid hasn't tested any other charge. The valence-band top is the perfect cell's highest level, moved by r²SCAN's step from its k-point to the true top, and the gap of 8.2 eV is DD-RSH-CAM's by our DFT code. These values leave out spin–orbit coupling, which narrows the ground state's gap by 0.05 eV. DD-RSH-CAM's share of exact exchange falls from 100% at short range to 31% at long range, which is the inverse of the crystal's electronic permittivity, and is half way between at 0.4 Å. Where a band edge is made of d levels whose shell isn't full, DD-RSH-CAM's gap can be far too wide: by 1 to 3 eV in the monoxides from MnO to NiO (Liu et al., 2020, J. Phys.: Condens. Matter 32, 015502). In our tests it is 0.7 eV too wide in TiO₂, whose shell is empty, and in LiCoO₂, whose cobalt has no moment, it is 6.5 eV where HSE06 gives 4.2.", "At a charge of 0 it was run only without spin, between two states that have spin. So a lower state there may have been missed, and the level that skips it isn't settled.", "As the Fermi level rises through the gap, the defect's charge seems to go from +4 to +3, then +2, then +1, then −1, then −2. (+4/+3) lies 4.40 eV above the valence-band top and 3.78 eV below the conduction-band bottom. (+3/+2) lies 5.24 eV above the valence-band top and 2.94 eV below the conduction-band bottom. (+2/+1) lies 5.45 eV above the valence-band top and 2.73 eV below the conduction-band bottom. (+1/−1) isn't settled, and came out 6.36 eV above the valence-band top and 1.82 eV below the conduction-band bottom. It takes more than one electron at once, but there the charge 0 lies 0.03 eV higher, so near that a negative U isn't shown. (−1/−2) lies 7.42 eV above the valence-band top and 0.76 eV below the conduction-band bottom.", "Counting from the valence-band top, the study from r²SCAN's energies, in HSE06's gap of 6.1 eV, has (+4/+3) at 3.29 eV; (+3/+2) at 3.64 eV; (+2/+1) at 4.11 eV; (+1/0) at 4.86 eV; (0/−1) at 5.03 eV; (−1/−2) at 5.76 eV. That puts (+4/+3) 2.80 eV, (+3/+2) 2.46 eV, (+2/+1) 1.99 eV, (+1/0) 1.24 eV, (0/−1) 1.07 eV and (−1/−2) 0.33 eV below HSE06's conduction-band bottom.", "At a charge of +4, it has 6 O at 1.98 to 2.04 Å, where Li had 6 O at 2.07 to 2.38 Å and 3 Li at 2.45 Å (of which 3 Li are now 2.75 Å away). At a charge of +3, with one unpaired electron and 85% of the atoms' spin on one Ta, it has 6 O at 1.98 to 2.19 Å, where Li had 6 O at 2.07 to 2.38 Å and 3 Li at 2.45 Å (of which 3 Li are now 2.70 to 2.74 Å away). At a charge of +2, it has 6 O at 2.00 to 2.28 Å, where Li had 6 O at 2.07 to 2.38 Å and 3 Li at 2.45 Å (of which 3 Li are now 2.68 to 2.80 Å away), and lies 0.3 Å off the site. At a charge of +1, with one unpaired electron and 67% of the atoms' spin on one Ta, it has 6 O at 2.06 to 2.33 Å and 1 Li at 2.62 Å, where Li had 6 O at 2.07 to 2.38 Å and 3 Li at 2.45 Å (of which 2 Li are now 2.78 to 2.80 Å away), and lies 0.3 Å off the site. At a charge of −1, with one unpaired electron and 75% of the atoms' spin on one Ta, it has 6 O at 2.15 to 2.35 Å and 2 Li at 2.55 to 2.64 Å, where Li had 6 O at 2.07 to 2.38 Å and 4 Li at 2.45 to 2.56 Å (of which 2 Li are now 2.69 to 2.82 Å away), and lies 0.3 Å off the site, and one Li atom has moved 0.8 Å off its site.", "At a charge of +4, DD-RSH-CAM leaves a force of 0.8 eV/Å, net of any in the perfect cell, on an atom, so that state might gain up to some tenths of an eV by relaxing.", "It didn't settle on every site, so a lower one may have been missed. Where Ta has a partly filled d or f shell, its levels are less sure, since its structures and spins are r²SCAN's, and a hybrid too can misplace such a shell.", "The charge +2 is stable by only 0.10 eV, which is within this method's error, so it may not be stable at all. In the study in r²SCAN, the last electron at a charge of −2 is bound hardly more deeply, if at all, than one that traps itself in the perfect crystal, which gains 0.88 eV with its self-interaction avoided. So it may belong or pass to the host, and that charge may not be stable."]}, "run_times": {"this_property": ["Our DFT code, r²SCAN DFPT permittivity and Born charges with their ground state (14 atoms, 4×4×4 k-mesh, further k-points of its own for the field's response): 6 s on 16 vCPUs (Intel Xeon).", "Our DFT code, RPA@r²SCAN dielectric matrix at one q-point with its ground state (14 atoms, 4 k-points, 1,149 empty bands, 150 eV screening cutoff): 9 s on 16 vCPUs (AMD EPYC).", "Our DFT code, DD-RSH-CAM single point (14 atoms, 50 k-points): 26 s on 16 vCPUs (AMD EPYC).", "Our DFT code, DD-RSH-CAM's screened stand-in single point with band energies (14 atoms, 50 k-points, bands at 4 k-points): 43 s on 16 vCPUs (AMD EPYC).", "Our DFT code, HSE06 single point with band energies (14 atoms, 50 k-points, bands at 4 k-points): 29 s on 16 vCPUs (AMD EPYC).", "Our DFT code, r²SCAN single point with band energies (14 atoms, 196 k-points, bands at 4 k-points): 10 s on 4 vCPUs (AMD EPYC).", "Our DFT code, r²SCAN DFPT Γ-point phonons, permittivity and Born charges with their ground state (14 atoms, 4×4×4 k-mesh, further k-points of its own for the field's response): 13 s on 16 vCPUs (AMD EPYC).", "pydefect, finite-size charge corrections, 33 runs: 2 to 3 s each on 4 vCPUs, summing to 76 s.", "Its runs, timed or not, include those on the perfect crystal, and the semilocal search for the defect's structures."]}}